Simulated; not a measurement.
{"formula": "Si", "space_group": "P6_3/mmc", "property": "Seebeck coefficient against doping and temperature", "of": {"carriers": "electrons"}, "method": {"name": "Boltzmann equation at a constant relaxation time, on r²SCAN's bands with spin–orbit coupling", "program": "The DFT code and BoltzTraP2 26.3.1", "known_error": "In our tests on 18 doped crystals with gaps under 1 eV in r²SCAN, it missed 76 measured coefficients by 24 μV/K in the median, and nine in ten by under 100."}, "notes": ["BoltzTraP2 interpolated the bands from 293 k-points that symmetry leaves distinct, and misses further points near the edges by about 1 meV.", "Each mass is that of one parabolic band with as many electrons and the same conductivity or Seebeck coefficient. Those are of the electrons alone, and count the undoped crystal's own among them.", "The values without an axis are for grains of all orientations side by side.", "While one sign of carrier conducts, the coefficient depends on how the relaxation time changes with energy, and not on its length. The second set of values has scattering in proportion to the density of states, which in doped crystals missed measurements by more, nearly always falling short, and sometimes had the wrong sign.", "Doping only moves the Fermi level in the static crystal's bands, which is crude at 10²¹ per cm³. Phonon drag and polarons are left out, and whether the crystal can be so doped or so heated isn't calculated."], "caution": "Some of these results are doubtful; see the notes after them.", "structure": {"cell": {"a": 3.833, "c": 6.341}, "sites": [["Si", "4f", "1/3", "2/3", 0.0631]], "relaxed_in": "r²SCAN", "starting_structure": "a calculated one from the Materials Project"}, "values": {"net_doping_per_cm3": [1e+18, 1e+19, 1e+20, 1e+21], "seebeck_coefficient_microvolt_per_K": {"300 K": [-502, -306, -132, -55], "600 K": [-583, -411, -225, -97], "900 K": [-252, -445, -290, -132]}, "seebeck_coefficient_with_scattering_by_density_of_states_microvolt_per_K": {"300 K": [-449, -256, -90, -28], "600 K": [-483, -341, -155, -49], "900 K": [18, -320, -207, -75]}, "seebeck_coefficient_by_axis_microvolt_per_K": {"a": {"300 K": [-502, -306, -132, -54], "600 K": [-587, -411, -225, -94], "900 K": [-296, -449, -287, -128]}, "c": {"300 K": [-498, -302, -126, -73], "600 K": [-532, -407, -224, -134], "900 K": [41, -402, -313, -177]}}, "conductivity_over_relaxation_time_1e18_per_ohm_m_s": {"300 K": [0.1, 1.0, 10, 90], "600 K": [0.1, 0.98, 9.6, 89], "900 K": [0.37, 1.0, 9.3, 87]}, "conductivity_over_relaxation_time_by_axis_1e18_per_ohm_m_s": {"a": {"300 K": [0.14, 1.4, 14, 130], "600 K": [0.14, 1.3, 13, 120], "900 K": [0.48, 1.4, 13, 120]}, "c": {"300 K": [0.025, 0.25, 2.4, 19], "600 K": [0.025, 0.23, 2.2, 22], "900 K": [0.15, 0.26, 2.3, 25]}}, "undoped_seebeck_coefficient_microvolt_per_K": {"300 K": -289, "600 K": -187, "900 K": -156}, "undoped_seebeck_coefficient_with_scattering_by_density_of_states_microvolt_per_K": {"300 K": 311, "600 K": 130, "900 K": 104}, "undoped_seebeck_coefficient_by_axis_microvolt_per_K": {"a": {"300 K": -405, "600 K": -255, "900 K": -208}, "c": {"300 K": 368, "600 K": 214, "900 K": 143}}, "undoped_conductivity_over_relaxation_time_1e18_per_ohm_m_s": {"300 K": 2.6e-05, "600 K": 0.026, "900 K": 0.35}, "undoped_conductivity_over_relaxation_time_by_axis_1e18_per_ohm_m_s": {"a": {"300 K": 3.3e-05, "600 K": 0.033, "900 K": 0.44}, "c": {"300 K": 1.2e-05, "600 K": 0.011, "900 K": 0.15}}, "undoped_carriers_of_each_sign_per_cm3": {"300 K": 160000000000000.0, "600 K": 1.6e+17, "900 K": 2.2e+18}, "fermi_level_above_the_conduction_band_bottom_eV": {"300 K": [-0.09, -0.02, 0.06, 0.27], "600 K": [-0.23, -0.11, 0.03, 0.25], "900 K": [-0.32, -0.22, -0.03, 0.23]}, "conductivity_mass_in_electron_masses": {"300 K": [0.28, 0.28, 0.28, 0.31], "600 K": [0.29, 0.29, 0.29, 0.32], "900 K": [0.3, 0.3, 0.3, 0.32]}, "seebeck_mass_in_electron_masses": {"300 K": [1.1, 1.1, 1.1, 1.9], "600 K": [1.2, 1.2, 1.3, 1.7], "900 K": [1.4, 1.4, 1.5, 1.7]}, "highest_power_factor_over_relaxation_time_1e10_W_per_m_K2_s": {"300 K": 28, "600 K": 84, "900 K": 150}, "doping_at_that_power_factor_per_cm3": {"300 K": 9e+20, "600 K": 1e+21, "900 K": 1e+21}, "seebeck_coefficient_at_that_power_factor_microvolt_per_K": {"300 K": -57, "600 K": -99, "900 K": -132}, "with_a_coefficient_of_at_least_100_microvolt_per_K": {"highest_power_factor_over_relaxation_time_1e10_W_per_m_K2_s": {"300 K": 17, "600 K": 84}, "doping_at_that_power_factor_per_cm3": {"300 K": 2e+20, "600 K": 9e+20}, "seebeck_coefficient_at_that_power_factor_microvolt_per_K": {"300 K": -104, "600 K": -101}}, "gap_of_these_bands_eV": 0.59}, "ground_state": {"method": "r²SCAN", "program": "dft", "energy_above_hull_meV_per_atom": 13, "magnetic_order": "none"}, "notes_on_the_results": {"notes": ["The undoped crystal's own electrons and holes change the coefficient by 10 μV/K or more up to 10¹⁸ per cm³ at 600 K and up to 10¹⁹ at 900 K, and the second set's often at heavier doping and lower temperature too. Those values hang on the gap, and on giving electrons and holes the same relaxation time. r²SCAN usually makes a gap too narrow. HSE06 gives these bands a gap of 0.95 eV.", "The bands have a gap of 0.59 eV, against a gap of 0.61 eV without spin–orbit coupling.", "Within 0.3 eV of their bottom, the conduction bands have minima at M (3 valleys). Valleys with a barrier of under 15 meV between them count as one.", "The undoped values hang on the gap, and the coefficient above all on the assumption that electrons and holes have the same relaxation time. At 300, 600 and 900 K the two sets disagree even in its sign, so the bands alone don't settle it. At 300 K they hold only for a perfect crystal, since a real one's defects can outnumber so few carriers. At 300 K the coefficient can be tens of μV/K off, since the sums count no state over 18 kT from the Fermi level.", "The highest power factor is sought among the dopings of 10¹⁷ to 10²¹ per cm³ that give the coefficient the carriers' own sign, and leave the Fermi level within 0.5 eV of the gap. At 900 K it is still rising at one of those limits. At 300 and 600 K its coefficient is under 100 μV/K in size, so the carriers' own conduction of heat would leave a poor thermoelectric.", "The remaining notes are on the crystal's structure and ground state.", "Another structure of this formula, a measured one (COD 4104917) in space group Fd-3m, lies 13 meV per atom below the crystal.", "At its size, the gap in r²SCAN is typically 20 to 40% too narrow, by our tests, and can be under half the real one."]}, "run_times": {"this_property": ["r²SCAN+SOC single point with band energies (4 atoms, 320 k-points, bands at 56 k-points): 9 s on 4 vCPUs (AMD EPYC).", "r²SCAN+SOC single point with band energies, 2 runs (4 atoms, 320 k-points): 6 s (bands at 132 k-points) and 17 s (bands at 145 k-points) on 16 vCPUs (AMD EPYC).", "BoltzTraP2, band interpolation and Boltzmann transport (4 atoms, 6 bands, 293 irreducible k-points): 9 s on 4 vCPUs (AMD EPYC).", "BoltzTraP2, band interpolation and search for valleys (4 atoms, 6 bands, 293 irreducible k-points): 5 s on 4 vCPUs (AMD EPYC).", "Together these used 7.7 vCPU-minutes."]}}